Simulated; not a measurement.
{"formula": "TiB", "space_group": "Pnma", "property": "relaxed structure and ground state", "method": {"name": "vdW-DF-cx", "program": "VASP 6.6.1", "in_general": "The crystal is relaxed with density functional theory in VASP, a plane-wave PAW code, using vdW-DF-cx, a nonlocal van der Waals functional, with spin. DFT starts from a learned potential's guess (PET-MAD or PET-OMat) where that lies near the starting structure, and from the starting structure too where the guess goes far. A few collinear magnetic orders are tried wherever a moment survives, and the relaxation keeps the starting symmetry unless such an order lowers it. All this is at 0 K, for perfectly ordered crystals, without zero-point energy, spin–orbit coupling or a Hubbard U. VASP gives the energies, forces and stresses, and our own optimiser moves the atoms and the cell, with the stress corrected for the finite cutoff."}, "values": {"volume_Å3_per_atom": 10.49, "density_g_per_cm3": 4.65, "formation_energy_eV_per_atom": -0.887, "band_gap_eV": 0.0, "magnetic_order": "none"}, "structure": {"cell": {"a": 6.078, "b": 3.043, "c": 4.534}, "sites": [["Ti", "4c", 0.1772, 0.25, 0.1214], ["B", "4c", 0.0307, 0.25, 0.6011]], "relaxed_in": "vdW-DF-cx", "starting_structure": "a measured one from the Crystallography Open Database", "before_relaxation": {"space_group": "Pnma", "cell": {"a": 6.12, "b": 3.06, "c": 4.56}, "sites": [["Ti", "4c", 0.177, 0.25, 0.123], ["B", "4c", 0.029, 0.25, 0.603]]}}, "measured": ["Measured at an unlisted temperature: a = 6.120 Å, b = 3.060 Å and c = 4.560 Å (Wyckoff, Crystal Structures, volume 1, 1963; COD 9008946). The relaxed volume is 1.8% smaller. In the measured cell, the relaxed fractional coordinates put every atom within 0.02 Å of its measured place."], "notes_on_the_results": {"notes": ["Relaxed TiB: space group Pnma, 8 atoms in the primitive cell, 10.49 Å³ per atom, 4.65 g/cm³", "Neighbours: Ti has 7 B at 2.34 to 2.52 Å and 10 Ti at 2.86 to 3.26 Å. B has 2 B at 1.82 Å (114° apart) and 7 Ti at 2.34 to 2.52 Å.", "Formation energy: −0.887 eV per atom, from ω-Ti (space group P6/mmm; vdW-DF-cx puts this form 14 meV per atom lower than hcp Ti) and α-rhombohedral B (space group R-3m).", "Magnetism: no moments. No lower state came from starting with parallel spins.", "Band gap (vdW-DF-cx): none, so it is a metal. The density of states at the Fermi level, averaged over about 0.1 eV, is 0.48 per eV per atom."]}, "run_times": {"this_calculation": ["VASP, vdW-DF-cx single point, 4 runs (8 atoms): from 30 s (280 k-points, spin-polarised, light settings) to 59 s (540 k-points) on 16 vCPUs (AMD EPYC), summing to 2.5 min.", "The learned potential PET-OMat, finite-difference Hessian to precondition DFT's relaxation, 2 runs (8 atoms): 8 to 9 s each on 4 vCPUs (Intel Xeon).", "VASP, vdW-DF-cx relaxation, 2 runs (8 atoms): 2.6 min (240 k-points, 4 steps) and 2.9 min (540 k-points, 3 steps) on 16 vCPUs (AMD EPYC).", "VASP, vdW-DF-cx single point with band energies (8 atoms, 540 k-points, bands at 212 k-points): 92 s on 16 vCPUs (AMD EPYC).", "Together these used 2.5 vCPU-hours."]}}